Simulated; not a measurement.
{"formula": "BiVO4", "space_group": "I4_1/amd", "property": "Seebeck coefficient against doping and temperature", "of": {"carriers": "holes"}, "method": {"name": "Boltzmann equation at a constant relaxation time, on HSE06's bands with spin–orbit coupling, as our own script fitted them to its levels and r²SCAN's", "program": "The DFT code and BoltzTraP2 26.3.1"}, "notes": ["BoltzTraP2 interpolated the bands from 177 k-points that symmetry leaves distinct, and misses further points near the edges by about 1 meV.", "Each mass is that of one parabolic band with as many holes and the same conductivity or Seebeck coefficient.", "The values without an axis are for grains of all orientations side by side.", "While one sign of carrier conducts, the coefficient depends on how the relaxation time changes with energy, and not on its length. The second set of values has scattering in proportion to the density of states, which in doped crystals missed measurements by more, nearly always falling short, and sometimes had the wrong sign.", "The highest power factor is sought among the dopings of 10¹⁷ to 10²¹ per cm³ that give the coefficient the carriers' own sign, and leave the Fermi level within 0.5 eV of the gap.", "Doping only moves the Fermi level in the static crystal's bands, which is crude at 10²¹ per cm³. Phonon drag and polarons are left out, and whether the crystal can be so doped or so heated isn't calculated.", "The remaining notes are on the crystal's structure and ground state.", "With spin–orbit coupling a gap in r²SCAN is usually too narrow, so it needn't be nearer the real one than the gap without."], "caution": "Some of these results are doubtful; see the notes after them.", "values": {"net_doping_per_cm3": [1e+18, 1e+19, 1e+20, 1e+21], "seebeck_coefficient_microvolt_per_K": {"300 K": [544, 348, 166, 57], "600 K": [647, 450, 258, 105], "900 K": [707, 509, 314, 139]}, "seebeck_coefficient_with_scattering_by_density_of_states_microvolt_per_K": {"300 K": [483, 288, 113, 6], "600 K": [576, 378, 187, 46], "900 K": [636, 438, 244, 86]}, "seebeck_coefficient_by_axis_microvolt_per_K": {"a": {"300 K": [538, 342, 160, 50], "600 K": [636, 439, 247, 93], "900 K": [694, 496, 301, 127]}, "c": {"300 K": [548, 351, 169, 60], "600 K": [652, 455, 263, 109], "900 K": [712, 514, 319, 143]}}, "conductivity_over_relaxation_time_1e18_per_ohm_m_s": {"300 K": [0.036, 0.36, 3.4, 26], "600 K": [0.031, 0.31, 3.0, 24], "900 K": [0.026, 0.26, 2.5, 22]}, "conductivity_over_relaxation_time_by_axis_1e18_per_ohm_m_s": {"a": {"300 K": [0.018, 0.18, 1.7, 11], "600 K": [0.014, 0.14, 1.4, 10], "900 K": [0.012, 0.12, 1.1, 8.8]}, "c": {"300 K": [0.071, 0.71, 6.9, 55], "600 K": [0.063, 0.63, 6.1, 51], "900 K": [0.055, 0.55, 5.4, 47]}}, "fermi_level_below_the_valence_band_top_eV": {"300 K": [-0.1, -0.04, 0.04, 0.19], "600 K": [-0.26, -0.14, -0.01, 0.17], "900 K": [-0.45, -0.27, -0.08, 0.14]}, "conductivity_mass_in_electron_masses": {"300 K": [0.79, 0.79, 0.82, 1.1], "600 K": [0.92, 0.92, 0.95, 1.2], "900 K": [1.1, 1.1, 1.1, 1.3]}, "seebeck_mass_in_electron_masses": {"300 K": [1.5, 1.5, 1.5, 1.9], "600 K": [1.6, 1.6, 1.7, 1.9], "900 K": [1.7, 1.7, 1.8, 1.8]}, "highest_power_factor_over_relaxation_time_1e10_W_per_m_K2_s": {"300 K": 9.8, "600 K": 27, "900 K": 42}, "doping_at_that_power_factor_per_cm3": {"300 K": 2e+20, "600 K": 6e+20, "900 K": 7e+20}, "seebeck_coefficient_at_that_power_factor_microvolt_per_K": {"300 K": 129, "600 K": 136, "900 K": 160}, "gap_of_these_bands_eV": 3.47}, "structure": {"origin_choice": 2, "cell": {"a": 7.303, "c": 6.441}, "sites": [["Bi", "4a", 0, 0.75, 0.125], ["V", "4b", 0, 0.25, 0.375], ["O", "16h", 0, 0.0689, 0.2059]], "relaxed_in": "r²SCAN", "starting_structure": "a measured one from the Crystallography Open Database"}, "ground_state": {"method": "r²SCAN", "program": "dft", "energy_above_hull_meV_per_atom": 0, "magnetic_order": "none"}, "notes_on_the_results": {"notes": ["The bands are r²SCAN's, corrected by a fit to HSE06's own levels at 37 k-points. Near the edges the fit misses a point that is left out of it by about 2 meV, on average.", "The bands have a gap of 3.47 eV, against a gap of 2.66 eV in r²SCAN with spin–orbit coupling.", "Within 0.3 eV of their top, the valence bands have maxima at a point near k = (0, 0, 0.67) (2 valleys). Here k is in the reciprocal axes of the conventional cell. Valleys with a barrier of under 15 meV between them count as one.", "The remaining notes are on the crystal's structure and ground state.", "Without spin–orbit coupling, a wide gap in r²SCAN of an oxide of Bi is typically within about 10% of the measured edge of absorption."], "on_the_method": {"known_error": "In our only tests with gaps over 1 eV in r²SCAN, on three oxides and TiCoSb, whose gaps reach 2.2 eV, it fell short of all 14 measured coefficients, typically by a third."}}, "run_times": {"this_property": ["r²SCAN+SOC single point with band energies, 4 runs (12 atoms, 4×4×4 k-mesh): from 10 s (bands at 15 k-points) to 22 s (bands at 81 k-points) on 16 vCPUs (AMD EPYC), summing to 59 s.", "r²SCAN+SOC single point with band energies (12 atoms, 4×4×4 k-mesh, bands at 6 k-points): 15 s on 4 vCPUs (AMD EPYC).", "Gaussian-process model of a hybrid's correction to the bands, 3 runs: 1 to 2 s each on 4 vCPUs (AMD EPYC), summing to 4 s.", "HSE06+SOC single point with band energies, 2 runs (12 atoms, 3×3×3 k-mesh, light settings): 1.7 min (bands at 13 k-points) and 1.8 min (bands at 18 k-points) on 16 vCPUs (AMD EPYC).", "BoltzTraP2, band interpolation and Boltzmann transport (12 atoms, 8 bands, 177 irreducible k-points): 6 s on 4 vCPUs (AMD EPYC).", "BoltzTraP2, band interpolation and search for valleys (12 atoms, 8 bands, 177 irreducible k-points): 2 s on 4 vCPUs (AMD EPYC).", "Together these used 74 vCPU-minutes."]}}